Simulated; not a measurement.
{"formula": "K3Np2O5F2", "space_group": "Cmcm", "property": "electric field gradients and quadrupole couplings", "method": {"name": "r²SCAN+U (U = 1 eV on Np)", "program": "dft", "known_error": "In our tests on 74 crystals, none a known magnet or with a U, 83 quadrupole couplings lay typically 10% from the measured ones, but small ones can be far off, and in four salts with nearly degenerate d orbitals Fe's Mössbauer splittings were mostly 1.6 to 3 times too large."}, "notes": ["The gradients are for atoms at rest. Vzz is the tensor's principal value of largest size. A coupling is the size of eQVzz/h, for the isotope's tabulated quadrupole moment Q (Stone, IAEA, INDC(NDS)-0833, 2021). A site's number counts its element's sites in the structure's order.", "Spin–orbit coupling is left out, which can move the gradients at and beside Np. In our tests it moved some heavy elements' by next to nothing, and Bi's in Bi₂Se₃ by over half.", "The gradients are those of the magnetic state, whose order, uneven filling of the orbitals or slight distortion can give a site a gradient or an asymmetry that the structure's symmetry forbids. Where it makes a site's atoms differ, the largest is given. An NQR line leaves out the hyperfine field of that order, which would split it.", "The remaining notes are on the crystal's structure and ground state.", "The ground state's moments on neptunium are the spins alone, without the orbital moments that spin–orbit coupling brings. The real moments on neptunium, and their order, may be quite different, or they may vanish.", "With spin–orbit coupling a gap in r²SCAN+U is usually too narrow, so it needn't be nearer the real one than the gap without.", "r²SCAN+U can choose the wrong magnetic order, or give one to a crystal that really has none.", "With a U, an order of the f orbitals can distort a crystal far more than it really does."], "caution": "Some of these results are doubtful; see the notes after them.", "values": {"sites": {"K1": {"Vzz_1e21_V_per_m2": -2.16, "asymmetry": 0.28, "Vzz_axis": "along b (towards a neighbouring F)", "isotope": "39K", "quadrupole_coupling_size_MHz": 3.15, "highest_NQR_line_MHz": 1.59}, "K2": {"Vzz_1e21_V_per_m2": 0.46, "asymmetry": 0.16, "Vzz_axis": "along b", "isotope": "39K", "quadrupole_coupling_size_MHz": 0.673, "highest_NQR_line_MHz": 0.338}, "K3": {"Vzz_1e21_V_per_m2": -2.4, "asymmetry": 0.17, "Vzz_axis": "along b (towards a neighbouring F)", "isotope": "39K", "quadrupole_coupling_size_MHz": 3.5, "highest_NQR_line_MHz": 1.76}, "Np1": {"Vzz_1e21_V_per_m2": null}, "Np2": {"Vzz_1e21_V_per_m2": null}, "O1": {"Vzz_1e21_V_per_m2": -0.69, "asymmetry": 0.51, "isotope": "17O", "quadrupole_coupling_size_MHz": 0.427, "highest_NQR_line_MHz": 0.122}, "O2": {"Vzz_1e21_V_per_m2": -1.85, "asymmetry": 0.96, "isotope": "17O", "quadrupole_coupling_size_MHz": 1.15, "highest_NQR_line_MHz": 0.305}, "F1": {"Vzz_1e21_V_per_m2": 1.74, "asymmetry": 0.4}, "F2": {"Vzz_1e21_V_per_m2": 1.51, "asymmetry": 0.05}}}, "structure": {"cell": {"a": 6.073, "b": 22.672, "c": 6.106}, "sites": [["K", "4c", 0, 0.0626, 0.25], ["K", "4c", 0, 0.2504, 0.25], ["K", "4c", 0, 0.4369, 0.25], ["Np", "4c", 0, 0.6539, 0.25], ["Np", "4c", 0, 0.845, 0.25], ["O", "4c", 0, 0.7503, 0.25], ["O", "16h", 0.2411, 0.3506, 0.507], ["F", "4c", 0, 0.5505, 0.25], ["F", "4c", 0, 0.9478, 0.25]], "relaxed_in": "r²SCAN+U (U = 1 eV on Np)", "starting_structure": "a calculated one from the Alexandria database"}, "ground_state": {"method": "r²SCAN+U", "program": "dft", "energy_above_hull_meV_per_atom": 70, "magnetic_order": "ferrimagnetic"}, "notes_on_the_results": {"notes": ["In 10²¹ V/m², Vzz comes out as +19.5 (asymmetry 0.53) at Np1 and +9.31 (asymmetry 0.27) at Np2. That isn't given as a value, since the f shell may be partly filled, and this calculation can't be relied on for which of its orbitals are filled.", "Where the asymmetry is near 1, Vzz's sign and axis say little.", "The remaining notes are on the crystal's structure and ground state.", "The crystal's relaxation began in space group I4/mmm with 12 atoms in the primitive cell, and didn't keep that symmetry.", "The electrons with a U may settle in several states, and this is the lowest that a search found in this cell."]}, "run_times": {"this_property": ["r²SCAN+U single point with electric field gradients (24 atoms, 100 k-points, spin-polarised): 2.1 min on 16 vCPUs (Intel Xeon)."]}}